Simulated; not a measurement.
{"step": "Ir(MeCp)(cod)* → Ir(cyclo[C(CH2)CHCHCHCH])(cod)* + H*", "covered_by": "(MeCp)*, 2 in the cell, or 1.1 a nm²", "abbreviations": {"MeCp": "methylcyclopentadienyl, C6H7", "cod": "1,5-cyclooctadiene, C8H12"}, "face": "Ir(211)", "about": "Part of a network of reactions for the thermal atomic layer deposition of Ir on itself. The slab was cut from the crystal at rev-vdW-DF2's lattice (a = 3.859 Å), and is 8.5 Å thick, with its lowest 50% of atoms held. It has (111) terraces three atoms wide, between (100) steps. In rev-vdW-DF2's tests of this slab with Cl, CO and an adatom, a finer k-mesh than the energies' moved an energy of adsorption by up to 0.008 eV (0.4%), a wider cell (where the site was the same) by 0.009 eV (0.5%), and more held layers by 0.02 eV (1.2%), where the percentages are of those energies' mean size.", "method": "Plane-wave PAW DFT in our DFT code. rev-vdW-DF2 made the structures and vibrations, from starts that learned potentials proposed, and r²SCAN+rVV10, optB88-vdW and RPBE are single points on those structures. optB88-vdW is close kin to rev-vdW-DF2, so their agreement shows little. RPBE has no dispersion, so it binds large fragments too weakly, to the slab and to each other. A star marks what is adsorbed. Energies are electronic, with no zero-point energy unless they say so. PET-MAD ran with D3 dispersion. The slab is Ir120, with its lowest 60 atoms held, in a cell of 1.82 nm² by 27.5 Å, with a dipole correction. Its k-mesh is 2×2 shifted for structures and 2×2 shifted for energies, which are extrapolated from a Gaussian smearing of 0.2 eV. Each energy had a search for lower electronic states. rev-vdW-DF2's also tested for a magnet, and the other methods have spin only where it found one. In a bond or a structure the slab's atoms are marked (s) and the layer's (l), and z is from the slab's highest atom under the layer alone. Atoms count as bonded within 1.22 times the sum of their covalent radii plus 0.1 Å, and hollows of different stacking aren't told apart. Wavenumbers are with the slab held still, so by the reduced mass the stretch of a bond to one of its atoms is too low, by up to about half where that atom is much the lighter. The layer is held still too, so the stretch of a heavy atom's bond to one of its light atoms can be several times too low. The layer's copies are spectators, and whatever the equation names is added to them. Every structure has that same count, which stay whole on the slab but are arranged anew, and its energy is taken against the layer alone, as its own search arranged it, which needn't be the lowest way. What is added can squeeze the spectators into the rest of a small cell, which can cost more than on a wide face at this coverage. Only a metal atom that is added, bare or in a complex, may bond to spectators, and not if one of its ligands is their like. Any other bond to one counts as another species, and so as another step. Whether such a layer would form, or last at a process's temperature, isn't tested here. Each reactant and product is at its lowest found, in a cell of its own with the whole layer. But Ir(MeCp)(cod)* was sought by landing the free molecule, so a lower form may lie behind a barrier. A path may pass through such a form, and the values still count from the given one.", "the_layer_alone_in_rev-vdW-DF2": {"copies_by_their_bonds": {"C to 1 Ir (×5)": 2}}, "search": "The learned potential PET-MAD began 18 scans and 40 guesses with the bonds half made, tried tops in 64 further arrangements of the spectators, and refined the lowest. DFT tried 3 of its lowest paths, and a lower one may exist. Moves between sites, of the spectators too, are taken to be faster than the step.", "known_errors": ["Against 15 barriers of small molecules on Ru, Rh, Ir and NiAl, derived from measurements (three are those of functionals that match molecular beams, one of them RPBE), the mean absolute error was 0.41 eV (46% of the mean size) in rev-vdW-DF2, 0.50 (55%) in r²SCAN+rVV10, 0.35 (39%) in optB88-vdW and 0.16 (18%) in RPBE. On average rev-vdW-DF2 put the 7 from the gas 0.56 eV (77%) too low, the 5 splittings on the surface 0.29 eV (31%) too low and the 3 recombinations 0.28 eV (22%) too high. In rev-vdW-DF2, 29 differences between them of over 0.2 eV (0.87 on average) were 58% off, and 86% had the right sign. So rev-vdW-DF2 missed our pass mark (0.2 eV and 25%, with differences under 50% off and 85% right in sign). RPBE met it. Trends between faces are barely tested. No measured case had a halogen, a precursor or a large ligand, or was on Mo or a silicide.", "In all 26 whole reactions that were checked against tabulated enthalpies (of metal halides, carbonyls and RuO₄), all four methods put the way from the gaseous precursor to the film too far uphill, by a mean 1.6 to 1.9 eV a molecule (47% to 57% of the mean size). Their spread doesn't show this error, and how it's shared among the steps is unknown.", "That check is of clean faces. Among spectators only two values were checked, water's binding among O on Ru and CO's barrier to burning among O on Rh (with 0.44 of a layer, against the measured 0.5), and the mean absolute error was 0.18 eV (20% of the mean size) in rev-vdW-DF2, 0.33 (37%) in r²SCAN+rVV10, 0.18 (21%) in optB88-vdW and 0.27 (30%) in RPBE. These are too few for a pass.", "A lower arrangement may exist. A fragment that is no step's reactant has seldom had such a start.", "Of 161 random states and tops on covered faces, a search twice as long from another seed found one lower by over 0.1 eV for 29 (18%), by 1.12 eV at most, and only a higher one for 25. It found one for 1 of the 2 that had none.", "In 14 random cases with no spin in the narrower cells, VASP's r²SCAN+rVV10 gave the saddles' heights over their two ends within 0.008 eV of this program's on average (1.0% of their mean size), and 0.04 eV at worst."], "outcome": "The top is a saddle that was converged on DFT's forces, with a negative curvature along its mode. DFT relaxations from its two sides gave the structures before and after it. Those could stop at 0.05 eV/Å, so either may be a shelf and no true minimum.", "top_above_the_reactants_eV": {"covered": {"rev-vdW-DF2": 0.29, "r²SCAN+rVV10": 0.23, "optB88-vdW": 0.57, "RPBE": 0.69, "range": "0.46 eV, 103% of their mean size (0.34 eV without RPBE)"}, "clean": {"rev-vdW-DF2": 0.5, "r²SCAN+rVV10": 0.44, "optB88-vdW": 0.66, "RPBE": 0.62}}, "top_above_the_free_molecule_eV": {"covered": {"rev-vdW-DF2": -3.37, "r²SCAN+rVV10": -4.12, "optB88-vdW": -3.12, "RPBE": 0.38, "range": "4.50 eV, 164% of their mean size (1.00 eV without RPBE)", "signs": "differ, but only by RPBE's"}, "clean": {"rev-vdW-DF2": -3.87, "r²SCAN+rVV10": -4.63, "optB88-vdW": -3.58, "RPBE": -0.51}}, "rise_of_the_top_from_the_clean_face_eV": {"rev-vdW-DF2": 0.5, "r²SCAN+rVV10": 0.51, "optB88-vdW": 0.46, "RPBE": 0.89, "range": "0.43 eV, 73% of their mean size (0.05 eV without RPBE)", "signs": "agree"}, "entrance": "PET-MAD pressed the molecule through the layer onto the slab and lifted it off in several ways, and DFT relaxed only the highest point of the lowest one or two, with the height of its centre held and springs that keep its bonds from stretching far, which can raise it. A point whose layer then moved by over 0.8 Å is passed over, so the easiest way in may be lower. It lay 5.1 Å from the slab, and at -0.20 eV against the free molecule in rev-vdW-DF2. So no clear barrier over the gas was seen, but the potential may hide one further in.", "rates": {"about": "By transition-state theory, at kT/h over the highest in free energy of the top and the two sides, with no tunnelling, diffusion or count of equivalent paths. Where two fragments meet, a constant is per site, and is to be multiplied by both coverages. The adsorbate's atoms vibrate harmonically on a rigid slab, with imaginary modes and those under 50 cm⁻¹ raised to that, which understates the entropy of what is loosely bound. They leave out the layer's own vibrations and the entropy of its arrangements. The products apart have no energy here, so no rise to them is counted.", "°C": [200, 300, 400], "forward": {"rev-vdW-DF2_zero_point_change_to_the_top_eV": -0.16, "rev-vdW-DF2_prefactor_over_the_top_at_300_°C_per_s": "2.1e+12", "log10_rate_constant_per_s": {"rev-vdW-DF2": [10.9, 11.2, 11.4], "r²SCAN+rVV10": [11.5, 11.7, 11.8], "optB88-vdW": [7.9, 8.7, 9.3], "RPBE": [6.7, 7.7, 8.4], "range": [4.8, 4.0, 3.4], "range_without_RPBE": [3.6, 3.0, 2.5]}}, "from_the_gas": {"about": "Of an ideal gas that is trapped at every collision, and then either leaves or takes this step, on 15 sites a nm². It assumes a free way to where the path begins, which may be a ready hole in the layer, so the real chance may be orders of magnitude lower.", "collisions_per_site_and_s_at_10_Pa": [4100.0, 3800.0, 3500.0], "log10_chance_per_collision_if_the_way_in_is_free": {"rev-vdW-DF2": [0.0, 0.0, 0.0], "r²SCAN+rVV10": [0.0, 0.0, 0.0], "optB88-vdW": [0.0, 0.0, 0.0], "RPBE": [-9.9, -9.5, -9.1], "range": [9.9, 9.5, 9.1], "range_without_RPBE": [0.0, 0.0, 0.0]}}}, "in_rev-vdW-DF2": {"apart": {"Ir(MeCp)(cod)*": "Ir to 2 Ir; C to 1 Ir (×5)"}, "along_the_path": {"before": {"eV_against_the_top_on_the_structures_mesh": -0.25, "parting_C2–H5_Å": 1.1, "bonded": "Ir to 5 Ir; C to 1 Ir (×6)"}, "top": {"eV_against_the_top_on_the_structures_mesh": 0.0, "parting_C2–H5_Å": 1.44, "bonded": "Ir to 5 Ir; C to 1 Ir (×7); H to 1 Ir"}, "after": {"eV_against_the_top_on_the_structures_mesh": -0.83, "parting_C2–H5_Å": 2.7, "bonded": "Ir to 5 Ir; C to 1 Ir (×7); H to 2 Ir"}}, "at_the_top": {"bonds_to_the_slab_Å": {"Ir1–Ir(s)": [2.66, 2.72, 2.77, 2.86, 2.87], "C2–Ir(s)": [2.35], "H5–Ir(s)": [1.66], "C6–Ir(s)": [2.18], "C9–Ir(s)": [2.12], "C11–Ir(s)": [2.17], "C13–Ir(s)": [2.17], "C17–Ir(s)": [2.29], "C25–Ir(s)": [2.14]}, "own_bonds_Å": {"C2–C6": 1.49, "Ir1–C7": 2.31, "C6–C7": 1.54, "C7–C9": 1.52, "C9–C11": 1.53, "C6–C13": 1.45, "C11–C13": 1.49, "Ir1–C15": 2.12, "Ir1–C17": 2.26, "C15–C17": 1.46, "C17–H18": 1.15, "C17–C19": 1.53, "C19–C22": 1.55, "C22–C25": 1.52, "Ir1–C27": 2.17, "C25–C27": 1.5, "C27–C29": 1.56, "C15–C32": 1.51, "C29–C32": 1.55}, "bader_charge_e": -0.36, "bader_charges_e": {"Ir1": 0.33, "C2": -0.08, "C6": -0.07, "C7": -0.11, "C9": -0.09, "C11": -0.1, "C13": -0.11, "C15": -0.07, "C17": -0.21, "C19": 0.04, "C22": 0.04, "C25": -0.09, "C27": -0.08, "C29": 0.03, "C32": 0.05}, "work_function_eV": {"the_layer_alone": 4.48, "with_it": 3.85}, "wavenumbers_cm-1": "766i 70 79 100 104 121 145 148 172 218 224 231 258 281 303 336 349 371 388 406 426 447 465 473 520 539 560 571 596 656 669 683 706 764 772 788 795 803 809 812 843 852 856 893 917 929 938 948 967 984 988 1000 1006 1013 1054 1056 1072 1101 1123 1126 1135 1141 1171 1178 1186 1190 1199 1211 1230 1244 1252 1260 1290 1293 1302 1324 1332 1334 1382 1420 1430 1436 1457 2013 2401 2875 2890 2894 2912 2927 2936 2943 2950 2952 2958 2974 2981 2989 3001 3006 3049 3055", "to_the_nearest_spectators_Å": ["H21–H(l) 1.96", "H3–H(l) 2.12"], "structure_Å": "Ir1 0.00 0.00 0.95; C2 3.51 1.55 2.15; H3 2.54 2.03 2.29; H4 4.12 1.70 3.06; H5 4.49 2.42 1.58; C6 3.40 0.10 1.80; C7 2.05 -0.64 1.78; H8 1.76 -0.67 2.85; C9 2.48 -2.05 1.37; H10 1.80 -2.86 1.65; C11 3.93 -2.25 1.79; H12 4.14 -3.00 2.57; C13 4.45 -0.87 2.02; H14 5.37 -0.67 2.58; C15 -0.20 1.34 2.59; H16 0.28 2.30 2.37; C17 -1.57 1.17 2.09; H18 -1.89 2.15 1.58; C19 -2.66 0.59 2.98; H20 -2.38 0.79 4.03; H21 -3.58 1.17 2.80; C22 -3.03 -0.91 2.84; H23 -3.97 -1.02 2.28; H24 -3.23 -1.31 3.85; C25 -1.94 -1.76 2.19; H26 -2.14 -2.83 2.37; C27 -0.53 -1.39 2.53; H28 0.11 -2.26 2.35; C29 -0.26 -0.79 3.94; H30 0.55 -1.36 4.41; H31 -1.14 -0.95 4.58; C32 0.12 0.72 3.92; H33 -0.39 1.26 4.74; H34 1.20 0.85 4.12; Ir(s) -0.31 1.57 -1.43; Ir(s) 0.22 -1.15 -1.43; Ir(s) 2.06 0.66 -0.77; Ir(s) -2.48 1.06 -0.02; Ir(s) -1.99 -1.62 0.05; Ir(s) 3.96 2.41 0.01; Ir(s) 4.52 -0.22 -0.05; Ir(s) 2.65 -2.04 -0.75; Ir(s) 5.02 -2.88 0.02; H(l) -4.53 2.76 2.15; H(l) 2.10 4.10 2.21"}}, "notes": ["Ir(MeCp)(cod)* is bound differently on the clean face (Ir to 4 Ir; C to 1 Ir (×6)), so the two faces' values are of unlike states."], "doubts": ["Some of these results are doubtful; see the notes after them."], "notes_on_the_results": {"doubts": ["Ir(MeCp)(cod)* has a ring that lies on the surface, and holds its Ir by only one carbon, so it's well on the way to splitting.", "Ir(MeCp)(cod)* on the clean face has a ring that lies on the slab, and holds its Ir by only one carbon, so it's well on the way to splitting."]}, "run_times": ["a search for a fragment's layers with the learned potential PET-MAD (224 atoms): 5,634 s on 16 vCPUs (AMD EPYC).", "anneals by molecular dynamics, and relaxations with a learned potential, and not DFT (146 atoms): 61 s on one shared H100.", "relaxations with a learned potential, and not DFT (146 atoms): 1 s on one shared H100.", "rev-vdW-DF2 relaxation of a slab in our DFT code, 4 runs (146 atoms): 425 to 606 s each on 16 vCPUs (AMD EPYC).", "rev-vdW-DF2 single point on a slab in our DFT code, with a search for lower electronic states, 3 runs (146 to 180 atoms): 115 to 934 s each on 16 vCPUs (AMD EPYC, Intel Xeon).", "a search for a fragment's poses with the learned potential PET-MAD (154 atoms): 2,899 s on 16 vCPUs (Intel Xeon).", "a search for a step's saddles with the learned potential PET-MAD, 2 runs (154 to 180 atoms): 1,860 to 2,458 s each on 16 vCPUs (AMD EPYC, Intel Xeon).", "a search for a fragment's poses among spectators with the learned potential PET-MAD (180 atoms): 2,271 s on 16 vCPUs (Intel Xeon).", "rev-vdW-DF2 search for a saddle and its ends in our DFT code, with the learned potential PET-MAD choosing the steps (180 atoms): 8,252 s on 16 vCPUs (Intel Xeon).", "r²SCAN+rVV10 single point on a slab in our DFT code, with a search for lower electronic states, 2 runs (146 to 180 atoms): 250 to 628 s each on 16 vCPUs (AMD EPYC, Intel Xeon).", "optB88-vdW single point on a slab in our DFT code, with a search for lower electronic states, 2 runs (146 to 180 atoms): 122 to 135 s each on 16 vCPUs (AMD EPYC).", "RPBE single point on a slab in our DFT code, with a search for lower electronic states, 2 runs (146 to 180 atoms): 87 to 176 s each on 16 vCPUs (AMD EPYC, Intel Xeon).", "rev-vdW-DF2 force constants of an adsorbate by finite differences in our DFT code, 6 runs (180 atoms): 1,451 to 4,176 s each on 16 vCPUs (AMD EPYC, Intel Xeon)."]}